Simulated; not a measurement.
{"formula": "C4H6NO5Rh", "space_group": "P2_1/c", "property": "refractive index and optical absorption", "method": {"name": "r²SCAN+rVV10 by independent particles, moved to HSE06's gap, without excitons, local fields, phonons or spin–orbit coupling", "program": "dft", "known_error": "In our tests on three crystals of molecules or rare-gas atoms the refractive index was 6 to 9% too high, partly because their relaxed cells are denser than the measured ones."}, "notes": ["The onsets rest on HSE06's gap, which is too narrow in such crystals, and leave out excitons, which lower a real edge and so take back much of that error, or reverse it. In our two tests, that gap lay 0.3 and 0.4 eV above the measured edge of absorption."], "caution": "The crystal's structure or ground state is in some doubt; see the notes after the results.", "values": {"refractive_index_at_long_wavelengths": 2.07, "electronic_permittivity": 4.27, "refractive_index_at_589_nm": 2.35, "refractive_index_at_589_nm_by_polarisation": {"along a": 1.76, "along b": 1.97, "perpendicular to the ab plane": 3.1}, "birefringence_at_long_wavelengths": 0.827, "birefringence_at_589_nm": 1.343, "abbe_number": null, "onset_of_direct_absorption_at_1_per_μm_eV": 2.43, "onset_above_band_gap_eV": 0.03, "onset_of_direct_absorption_at_10_per_μm_eV": 2.86, "direct_absorption_at_589_nm_per_μm": 0, "efficiency_of_an_ideal_solar_cell_0.5_μm_thick_by_direct_absorption_percent": 10.7}, "structure": {"cell": {"a": 8.019, "b": 11.106, "c": 9.055, "beta": 122.05}, "sites": [["N", "4e", 0.227, 0.0833, 0.1082], ["H", "4e", -0.0082, 0.1761, 0.5191], ["H", "4e", 0.0681, 0.0605, 0.6793], ["H", "4e", 0.1039, 0.661, 0.2887], ["H", "4e", 0.1944, 0.1982, 0.7378], ["H", "4e", 0.2356, 0.6403, 0.52], ["H", "4e", 0.347, 0.6008, 0.4031], ["Rh", "4e", 0.3803, 0.0275, 0.3441], ["C", "4e", 0.1177, 0.1338, 0.6315], ["C", "4e", 0.2471, 0.6647, 0.4092], ["C", "4e", 0.2568, 0.0857, 0.5835], ["C", "4e", 0.3344, 0.7124, 0.9381], ["O", "4e", 0.2032, 0.0923, 0.424], ["O", "4e", 0.2614, 0.6406, 0.8092], ["O", "4e", 0.2999, 0.134, 0.0443], ["O", "4e", 0.4169, 0.0406, 0.7045], ["O", "4e", 0.4766, 0.6886, 0.0913]], "relaxed_in": "r²SCAN+rVV10", "starting_structure": "a measured one from the Crystallography Open Database"}, "ground_state": {"method": "r²SCAN+rVV10", "program": "dft", "energy_above_hull_meV_per_atom": 272, "magnetic_order": "none"}, "notes_on_the_results": {"notes": ["Every transition is moved up by 1.02 eV, which makes the least direct gap 2.40 eV, as in HSE06. That is also its band gap.", "The transition across r²SCAN+rVV10's least direct gap, at Γ, is forbidden or nearly so: its Kane energy 2|p|²/m is under 0.01 eV. The first transition at that point whose mean Kane energy is 1 eV or more lies 0.49 eV higher.", "Some polarisation reaches 1 per μm at 2.41 eV, and at 3.76 eV all of them do, a spread of 1.35 eV. The first polarisation lies at 52° from c and the last along b, 90° apart. In between, the strongest absorption falls back to 0.02 per μm, at 2.67 eV.", "Up to 9 eV, the mean ε₂, smoothed by 0.1 eV, has 8 peaks, of which the lowest in energy and the most prominent are 12 at 3.0 eV, 5.1 at 3.7 eV, 3.6 at 7.1 eV and 3.2 at 8.2 eV.", "The mean index rises by 0.3899 from 656 to 486 nm, for an Abbe number of 3.5, which doesn't count, since the crystal absorbs at or near those wavelengths.", "Sunlight (AM1.5G) offers 7.5 mA/cm² above the band gap of 2.40 eV, of which a film 500 nm thick on a mirror, with no reflection at its front, absorbs 5.5. With only the radiative loss of a perfect absorber with that gap, a film's efficiency would be 10.7%.", "The remaining notes are on the crystal's structure and ground state.", "Its volume ends 6% smaller than in the measured structure from which it began. The calculation leaves out thermal and zero-point expansion.", "In our tests on crystals of molecules, so narrow a gap in r²SCAN+rVV10 was typically 25 to 40% narrower than HSE06's."]}, "run_times": {"this_property": ["HSE06 single point with band energies (68 atoms, 3×3×3 k-mesh, bands at 7 k-points): 73 s on 32 vCPUs (Intel Xeon).", "r²SCAN+rVV10 single point with independent-particle optics (68 atoms, 24 k-points, 333 bands, k·p interpolation between the k-points): 1.7 min on 16 vCPUs (Intel Xeon).", "r²SCAN+rVV10 single point with independent-particle optics (68 atoms, 24 k-points, 1 k-point for the optics, 102 empty bands): 21 s on 16 vCPUs (AMD EPYC).", "Together these used 72 vCPU-minutes."]}}